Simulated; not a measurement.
{"material": "amorphous Ga₀.₈Si₀.₂O₁.₁₆N₀.₂₉ on monolayer MoTe₂", "family": "amorphous insulators on monolayer channels", "design": {"channel": "MoTe2", "host": "Ga", "guest": "Si", "share": 0.2, "nitrogen": 0.2}, "what": "one periodic stack of amorphous Ga₀.₈Si₀.₂O₁.₁₆N₀.₂₉ and monolayer MoTe₂, with two interfaces", "formula": "Ga56Mo12H8N22O83Si14Te24", "method": "A stack is periodic, with one perfect trigonal prismatic sheet of 12 formula units between the two faces of a film of the insulator. The film was melted and quenched alone by the learned potential PET-MAD, with every mass set to 25 u, and four hydrogens on each face, which extra anions balance (two H₂O in an oxide). Restraints kept it within 21 Å, the anions apart, and each hydrogen on an anion near its face. That potential, with D3's dispersion, laid the sheet on the film and set the stack's height. Then r²SCAN+rVV10 relaxed its atoms for up to about eight steps at Γ, and r²SCAN at one other k-point lined up the sheet and the film's middle by the potentials at their atoms. The insulator's edges are medians over 6 cells of the glass alone, which PET-MAD quenched and r²SCAN relaxed. They are from PBE0 with 1/ε∞ of exact exchange, in one snapshot of PET-MAD's zero-point and 300 K vibrations. The sheet is cut from the 2H crystal, as r²SCAN+rVV10 relaxes that. Its edges are the free sheet's in HSE06, each moved as spin–orbit coupling moves r²SCAN's. The code is our DFT code, but for the crystal, the spin–orbit shifts and the glass's ε∞, which are VASP's.", "check_against_measurements": {"summary": "This method failed its check, against 20 barriers for holes by photoemission on MoS₂ and WS₂ of one or more layers. A change of insulator was 1.31 eV off (root mean square), where 0.5 was allowed and predicting no change gives 1.28. The values were 1.0 eV off, and the worst, one each of TiO₂ and ZnO, 2.5 eV. Three changes of channel on silica were 0.95 eV off, against 0.57. Six conduction edges by internal photoemission were from 0.4 eV too low to 1.4 eV too high. These figures are from before hydrogen was tethered to the anions in the melt. The channel's gap, which the barrier for electrons subtracts, is unchecked, as are the density, the permittivity and the bonds.", "properties": {}}, "caveats": ["The barriers rest on the dipoles of the film's faces, which the potential and the assumed amount of hydrogen set, and the standard errors leave that out. The potential feels no long-range field, and nothing keeps a film unpolarised. So a stack's barriers are for the film's middle, between faces whose own can differ by 2 eV. An insulator that is grown on a sheet may meet it quite differently, and its screening of the sheet's gap isn't included.", "A stack has a gap if r²SCAN gives it over 0.3 eV at its one k-point. The others are averaged in, and the mean is unsound if they are the majority.", "By our own rule, a cell is partly crystallised if its cations' strongest Bragg peak is over half a perfect crystal's. Glassy ones have 0.15 to 0.4 of it, and some lie between.", "The hybrid's gaps of these glasses can miss those of real films by about 2 eV either way. Silica's is 9.9 eV against a measured 8.9 (Afanas'ev and Stesmans, 2000).", "The quick quench leaves defects in some films, such as molecules of water, or silicon with under four anions."], "this_stack": {"electron_barrier_ev": -0.581, "hole_barrier_ev": 3.553, "r2scan_gap_at_one_k_point_ev": 0.709}, "mean_of_all_stacks": {"electron_barrier_ev": -0.237, "hole_barrier_ev": 3.215, "percent_with_a_gap": 93.75}, "partly_crystallised": false, "strongest_bragg_peak_of_the_cations": 0.209, "closest_pair_across_without_hydrogen": {"atoms": "Te–O", "angstrom": 2.94}, "hydrogens_on_no_anion": 0, "oxygens_with_two_or_more_hydrogens": 1, "silicons_with_under_four_anions": 0, "quench_ps": 14.7, "structure_from_learned_potential": {"lattice_angstrom": [[12.271, 0.0, 0.0], [-6.135, 10.627, 0.0], [0.0, 0.0, 26.808]], "sites_fractional": [["Mo", 0.1379, 0.665, 0.0725], ["Te", 0.8048, 0.3283, 0.0064], ["Te", 0.8039, 0.3279, 0.1407], ["Mo", 0.3054, 0.9968, 0.0723], ["Te", 0.9703, 0.6612, 0.0056], ["Te", 0.9715, 0.6631, 0.1402], ["Mo", 0.1391, 0.163, 0.0729], ["Te", 0.804, 0.8288, 0.0064], ["Te", 0.8063, 0.8294, 0.1402], ["Mo", 0.3065, 0.4983, 0.0724], ["Te", 0.9722, 0.1623, 0.0061], ["Te", 0.9731, 0.1627, 0.1406], ["Mo", 0.4722, 0.8294, 0.0732], ["Te", 0.1372, 0.4961, 0.0063], ["Te", 0.1372, 0.4976, 0.1379], ["Mo", 0.4727, 0.3303, 0.074], ["Te", 0.1385, 0.9963, 0.0055], ["Te", 0.1379, 0.9947, 0.1392], ["Mo", 0.6377, 0.6622, 0.0739], ["Te", 0.3069, 0.3299, 0.0063], ["Te", 0.3052, 0.3324, 0.1391], ["Mo", 0.806, 0.9967, 0.0735], ["Te", 0.4733, 0.6634, 0.0057], ["Te", 0.4713, 0.6631, 0.1408], ["Mo", 0.6382, 0.1625, 0.0733], ["Te", 0.306, 0.83, 0.0054], ["Te", 0.305, 0.831, 0.1399], ["Mo", 0.8048, 0.4954, 0.0736], ["Te", 0.4728, 0.1653, 0.0061], ["Te", 0.4711, 0.1614, 0.1397], ["Mo", 0.9716, 0.8285, 0.0725], ["Te", 0.6382, 0.4961, 0.007], ["Te", 0.6389, 0.4959, 0.1415], ["Mo", 0.9703, 0.3277, 0.0731], ["Te", 0.6392, 0.9963, 0.0062], ["Te", 0.6387, 0.9959, 0.1402], ["O", 0.0456, 0.3935, 0.6369], ["Ga", 0.644, 0.305, 0.5753], ["Ga", 0.19, 0.2334, 0.5577], ["Ga", 0.7596, 0.7658, 0.6046], ["N", 0.8124, 0.9566, 0.3373], ["Si", 0.9146, 0.1212, 0.5339], ["O", 0.141, 0.1785, 0.6299], ["Ga", 0.3675, 0.5619, 0.2894], ["O", 0.4878, 0.5224, 0.2659], ["O", 0.7189, 0.3279, 0.3209], ["Ga", 0.6762, 0.5931, 0.7563], ["O", 0.2877, 0.1517, 0.2295], ["Si", 0.6074, 0.5423, 0.2998], ["Si", 0.327, 0.5428, 0.534], ["Ga", 0.0183, 0.092, 0.7938], ["O", 0.4036, 0.605, 0.8282], ["Ga", 0.0638, 0.6041, 0.6545], ["Si", 0.0889, 0.3649, 0.7717], ["Ga", 0.351, 0.2505, 0.8054], ["O", 0.4729, 0.6394, 0.4068], ["Si", 0.222, 0.8956, 0.6669], ["Ga", 0.9576, 0.2539, 0.6754], ["Ga", 0.1601, 0.0004, 0.7497], ["Ga", 0.0551, 0.4339, 0.4568], ["O", 0.3321, 0.2177, 0.5832], ["Ga", 0.6997, 0.48, 0.6502], ["Si", 0.6992, 0.2134, 0.674], ["O", 0.9116, 0.1334, 0.4715], ["Ga", 0.6168, 0.9721, 0.7762], ["O", 0.4625, 0.9696, 0.7784], ["O", 0.8309, 0.737, 0.7412], ["O", 0.3042, 0.8439, 0.6972], ["O", 0.8954, 0.1005, 0.6482], ["O", 0.9603, 0.6067, 0.7037], ["O", 0.2083, 0.6002, 0.6799], ["O", 0.9832, 0.8987, 0.4661], ["Ga", 0.4394, 0.0816, 0.742], ["Ga", 0.2602, 0.7086, 0.4662], ["Ga", 0.5902, 0.5852, 0.3994], ["O", 0.1116, 0.3262, 0.7141], ["O", 0.6493, 0.4922, 0.811], ["Ga", 0.1859, 0.844, 0.5606], ["O", 0.6709, 0.367, 0.4295], ["Ga", 0.9221, 0.7459, 0.6799], ["N", 0.4518, 0.0433, 0.8957], ["O", 0.6631, 0.0874, 0.6448], ["O", 0.6016, 0.8147, 0.803], ["O", 0.1433, 0.7567, 0.3677], ["O", 0.7739, 0.1444, 0.3749], ["Ga", 0.2733, 0.0969, 0.4727], ["N", 0.7922, 0.3869, 0.7887], ["Ga", 0.4388, 0.387, 0.4847], ["Ga", 0.0797, 0.5499, 0.2709], ["N", 0.5391, 0.614, 0.7437], ["Ga", 0.7199, 0.9739, 0.6583], ["O", 0.976, 0.5404, 0.5961], ["O", 0.653, 0.6771, 0.3297], ["N", 0.813, 0.6414, 0.6241], ["Si", 0.7182, 0.019, 0.3378], ["Ga", 0.8261, 0.2581, 0.3081], ["N", 0.6223, 0.0867, 0.468], ["Ga", 0.0031, 0.0368, 0.6545], ["O", 0.2208, 0.0046, 0.4162], ["N", 0.4866, 0.1311, 0.3912], ["N", 0.6169, 0.451, 0.7103], ["O", 0.9237, 0.6361, 0.8157], ["O", 0.096, 0.5941, 0.4341], ["O", 0.2817, 0.9718, 0.6147], ["O", 0.0522, 0.0898, 0.3893], ["O", 0.2189, 0.5177, 0.5773], ["O", 0.3433, 0.3055, 0.7391], ["Si", 0.5127, 0.7869, 0.5921], ["O", 0.2587, 0.4632, 0.9002], ["Ga", 0.5325, 0.1005, 0.8352], ["Ga", 0.9758, 0.0892, 0.3261], ["Si", 0.216, 0.0999, 0.2845], ["Ga", 0.3065, 0.4896, 0.4183], ["N", 0.2233, 0.9692, 0.3016], ["O", 0.0201, 0.8259, 0.5565], ["N", 0.312, 0.1969, 0.3295], ["O", 0.7501, 0.7172, 0.4178], ["O", 0.5819, 0.5343, 0.4699], ["O", 0.8959, 0.873, 0.6469], ["O", 0.1163, 0.3472, 0.4226], ["O", 0.9122, 0.4135, 0.2701], ["Ga", 0.6226, 0.3436, 0.7638], ["Ga", 0.3696, 0.3496, 0.3548], ["O", 0.8285, 0.2597, 0.7087], ["O", 0.7236, 0.0933, 0.2866], ["O", 0.9072, 0.558, 0.3665], ["Si", 0.3184, 0.4605, 0.8463], ["N", 0.2713, 0.5573, 0.4776], ["O", 0.7311, 0.3362, 0.6364], ["Ga", 0.0949, 0.8098, 0.3124], ["O", 0.5908, 0.2011, 0.7116], ["N", 0.8545, 0.5857, 0.5006], ["O", 0.2782, 0.9954, 0.5213], ["N", 0.9042, 0.925, 0.809], ["O", 0.0436, 0.2487, 0.5518], ["O", 0.1416, 0.7636, 0.6285], ["O", 0.8835, 0.3512, 0.4312], ["Ga", 0.4526, 0.7565, 0.3705], ["O", 0.4219, 0.7512, 0.6423], ["Ga", 0.4593, 0.4618, 0.7105], ["N", 0.688, 0.1078, 0.8219], ["Ga", 0.0386, 0.436, 0.5712], ["O", 0.4045, 0.7175, 0.3076], ["N", 0.1933, 0.4877, 0.2601], ["O", 0.5371, 0.1346, 0.5718], ["O", 0.5813, 0.4103, 0.5961], ["O", 0.9672, 0.4109, 0.5136], ["Si", 0.483, 0.6857, 0.7798], ["Ga", 0.0518, 0.9386, 0.4035], ["Ga", 0.956, 0.8017, 0.8009], ["N", 0.344, 0.4092, 0.5384], ["O", 0.2083, 0.3945, 0.8039], ["Ga", 0.7941, 0.1787, 0.4413], ["N", 0.4767, 0.204, 0.7961], ["Ga", 0.329, 0.0653, 0.3575], ["Si", 0.0544, 0.6095, 0.3771], ["O", 0.5812, 0.9271, 0.3658], ["Ga", 0.3756, 0.0999, 0.572], ["Ga", 0.0766, 0.19, 0.4425], ["O", 0.0979, 0.5261, 0.3422], ["O", 0.5504, 0.3007, 0.2427], ["O", 0.5044, 0.8921, 0.5591], ["Ga", 0.9428, 0.5329, 0.7656], ["O", 0.3852, 0.8211, 0.4212], ["O", 0.3482, 0.3607, 0.4276], ["O", 0.0879, 0.8794, 0.6894], ["O", 0.7844, 0.103, 0.5535], ["Ga", 0.8017, 0.806, 0.355], ["O", 0.1201, 0.8683, 0.7892], ["Ga", 0.7545, 0.6475, 0.479], ["O", 0.0793, 0.0895, 0.2783], ["O", 0.4562, 0.6581, 0.5578], ["Ga", 0.8399, 0.5035, 0.3026], ["O", 0.732, 0.5502, 0.276], ["O", 0.9808, 0.2468, 0.3191], ["Ga", 0.7675, 0.8732, 0.7667], ["O", 0.7053, 0.3101, 0.5156], ["O", 0.9494, 0.0089, 0.5475], ["N", 0.3446, 0.4212, 0.655], ["Si", 0.3413, 0.7363, 0.6917], ["Ga", 0.4203, 0.3895, 0.5978], ["Ga", 0.9087, 0.6324, 0.5652], ["O", 0.0531, 0.4725, 0.77], ["N", 0.5529, 0.4421, 0.3538], ["Ga", 0.218, 0.2533, 0.6915], ["Ga", 0.1298, 0.3916, 0.3255], ["O", 0.1696, 0.1613, 0.4919], ["Ga", 0.5123, 0.9958, 0.4121], ["Ga", 0.809, 0.2412, 0.7887], ["Ga", 0.7827, 0.4927, 0.8424], ["O", 0.796, 0.7734, 0.5323], ["O", 0.2972, 0.0407, 0.7063], ["O", 0.3945, 0.7183, 0.7438], ["O", 0.0231, 0.6635, 0.273], ["N", 0.293, 0.45, 0.3472], ["Ga", 0.8215, 0.4351, 0.4716], ["O", 0.9712, 0.226, 0.7908], ["Ga", 0.6171, 0.0479, 0.5383], ["O", 0.1826, 0.1213, 0.8047], ["O", 0.0789, 0.0891, 0.72], ["O", 0.4368, 0.2318, 0.4889], ["O", 0.7799, 0.4622, 0.9075], ["N", 0.7207, 0.9629, 0.7268], ["Si", 0.9456, 0.8832, 0.5231], ["Ga", 0.2285, 0.4786, 0.645], ["O", 0.9675, 0.8362, 0.3507], ["Ga", 0.5731, 0.2171, 0.4629], ["Ga", 0.6012, 0.3112, 0.3668], ["N", 0.6584, 0.8335, 0.6143], ["O", 0.2084, 0.7351, 0.5249], ["O", 0.3802, 0.373, 0.85], ["H", 0.4663, 0.2318, 0.2493], ["H", 0.303, 0.2353, 0.2226], ["H", 0.1724, 0.4339, 0.229], ["H", 0.6071, 0.2917, 0.2653], ["H", 0.6991, 0.3904, 0.9152], ["H", 0.2485, 0.535, 0.9057], ["H", 0.4577, 0.9668, 0.9062], ["H", 0.3585, 0.0136, 0.8927]]}, "structure_after_r2scan": {"lattice_angstrom": [[12.271, 0.0, 0.0], [-6.135, 10.627, 0.0], [0.0, 0.0, 26.808]], "sites_fractional": [["Mo", 0.0669, 0.6402, 0.08], ["Te", 0.7345, 0.3026, 0.0122], ["Te", 0.7318, 0.3016, 0.1475], ["Mo", 0.2345, 0.9703, 0.0803], ["Te", 0.9009, 0.6392, 0.0131], ["Te", 0.8997, 0.6365, 0.1479], ["Mo", 0.0659, 0.1364, 0.0813], ["Te", 0.7341, 0.803, 0.0138], ["Te", 0.7336, 0.8024, 0.1488], ["Mo", 0.2345, 0.4722, 0.0808], ["Te", 0.9002, 0.1356, 0.0137], ["Te", 0.8996, 0.1369, 0.1486], ["Mo", 0.4005, 0.8029, 0.0806], ["Te", 0.0667, 0.471, 0.0137], ["Te", 0.0636, 0.4724, 0.1457], ["Mo", 0.4017, 0.3034, 0.0806], ["Te", 0.0666, 0.9705, 0.014], ["Te", 0.0679, 0.9699, 0.1482], ["Mo", 0.5679, 0.6365, 0.0809], ["Te", 0.2334, 0.3033, 0.0143], ["Te", 0.234, 0.3048, 0.1467], ["Mo", 0.7344, 0.9692, 0.0812], ["Te", 0.4011, 0.6366, 0.0138], ["Te", 0.4022, 0.6378, 0.1481], ["Mo", 0.5691, 0.1362, 0.0789], ["Te", 0.2352, 0.805, 0.013], ["Te", 0.2341, 0.8041, 0.1478], ["Mo", 0.7356, 0.4696, 0.0799], ["Te", 0.4004, 0.1374, 0.0129], ["Te", 0.405, 0.1356, 0.1458], ["Mo", 0.8999, 0.8033, 0.0811], ["Te", 0.5677, 0.4697, 0.0134], ["Te", 0.5694, 0.4692, 0.1475], ["Mo", 0.898, 0.3016, 0.0803], ["Te", 0.5684, 0.9678, 0.0133], ["Te", 0.5674, 0.9706, 0.1477], ["O", 0.0615, 0.4035, 0.6347], ["Ga", 0.6589, 0.3115, 0.5717], ["Ga", 0.2064, 0.2399, 0.555], ["Ga", 0.7765, 0.7716, 0.6029], ["N", 0.8214, 0.9543, 0.3318], ["Si", 0.9294, 0.1276, 0.5335], ["O", 0.1578, 0.1822, 0.628], ["Ga", 0.3791, 0.5637, 0.2867], ["O", 0.4936, 0.5147, 0.2644], ["O", 0.7515, 0.3365, 0.3272], ["Ga", 0.6934, 0.5998, 0.7544], ["O", 0.3164, 0.191, 0.239], ["Si", 0.615, 0.5365, 0.2973], ["Si", 0.346, 0.5504, 0.5326], ["Ga", 0.0355, 0.0985, 0.7914], ["O", 0.4206, 0.6144, 0.8267], ["Ga", 0.0784, 0.608, 0.6517], ["Si", 0.1053, 0.3707, 0.7686], ["Ga", 0.3681, 0.2576, 0.8037], ["O", 0.4895, 0.6436, 0.404], ["Si", 0.2382, 0.9019, 0.6652], ["Ga", 0.9736, 0.262, 0.6722], ["Ga", 0.177, 0.0073, 0.7476], ["Ga", 0.056, 0.4342, 0.4528], ["O", 0.3485, 0.2237, 0.5811], ["Ga", 0.7162, 0.4853, 0.6482], ["Si", 0.7151, 0.2201, 0.6715], ["O", 0.9252, 0.1408, 0.4715], ["Ga", 0.635, 0.9793, 0.7742], ["O", 0.4815, 0.9775, 0.7756], ["O", 0.8471, 0.7436, 0.7386], ["O", 0.3209, 0.8506, 0.6955], ["O", 0.9123, 0.1079, 0.6458], ["O", 0.9744, 0.611, 0.701], ["O", 0.225, 0.6073, 0.6782], ["O", 0.9915, 0.8994, 0.4644], ["Ga", 0.4571, 0.0896, 0.7401], ["Ga", 0.2736, 0.7115, 0.4649], ["Ga", 0.6029, 0.5848, 0.3966], ["O", 0.127, 0.3315, 0.7109], ["O", 0.6671, 0.4997, 0.809], ["Ga", 0.1995, 0.8492, 0.559], ["O", 0.6728, 0.3671, 0.4233], ["Ga", 0.9388, 0.7516, 0.6773], ["N", 0.4748, 0.0619, 0.8949], ["O", 0.6773, 0.0925, 0.6434], ["O", 0.6205, 0.822, 0.7998], ["O", 0.1628, 0.7636, 0.3632], ["O", 0.7936, 0.1392, 0.3763], ["Ga", 0.2822, 0.0987, 0.4705], ["N", 0.8083, 0.3942, 0.7869], ["Ga", 0.4538, 0.3919, 0.4833], ["Ga", 0.0911, 0.5507, 0.2647], ["N", 0.5547, 0.6189, 0.7422], ["Ga", 0.7371, 0.9815, 0.6563], ["O", 0.9938, 0.5489, 0.5924], ["O", 0.6698, 0.6746, 0.3248], ["N", 0.8292, 0.6463, 0.6215], ["Si", 0.7309, 0.0206, 0.3368], ["Ga", 0.8437, 0.2634, 0.3053], ["N", 0.6322, 0.0901, 0.4665], ["Ga", 0.0185, 0.0429, 0.6527], ["O", 0.2272, 0.9984, 0.4162], ["N", 0.4957, 0.1288, 0.3896], ["N", 0.6344, 0.4583, 0.7085], ["O", 0.9394, 0.6426, 0.813], ["O", 0.1131, 0.5984, 0.4305], ["O", 0.2978, 0.9775, 0.6129], ["O", 0.0515, 0.0872, 0.3894], ["O", 0.2376, 0.5266, 0.5759], ["O", 0.3604, 0.3085, 0.7363], ["Si", 0.5299, 0.7928, 0.5909], ["O", 0.2633, 0.4645, 0.8954], ["Ga", 0.55, 0.108, 0.8339], ["Ga", 0.9839, 0.0919, 0.3247], ["Si", 0.2242, 0.1094, 0.2871], ["Ga", 0.32, 0.4973, 0.4174], ["N", 0.2367, 0.9783, 0.2984], ["O", 0.0329, 0.8297, 0.5545], ["N", 0.2989, 0.1905, 0.3393], ["O", 0.7623, 0.7201, 0.4141], ["O", 0.5969, 0.5389, 0.4683], ["O", 0.9121, 0.8788, 0.6453], ["O", 0.1282, 0.3536, 0.4223], ["O", 0.9247, 0.4161, 0.266], ["Ga", 0.639, 0.3511, 0.7625], ["Ga", 0.3771, 0.3522, 0.3565], ["O", 0.8448, 0.2671, 0.7061], ["O", 0.7347, 0.0986, 0.287], ["O", 0.924, 0.5692, 0.3655], ["Si", 0.3331, 0.4689, 0.8437], ["N", 0.2934, 0.5679, 0.4769], ["O", 0.7465, 0.3415, 0.6333], ["Ga", 0.1105, 0.8157, 0.3083], ["O", 0.6076, 0.2095, 0.709], ["N", 0.8675, 0.5912, 0.4962], ["O", 0.2905, 0.0002, 0.5199], ["N", 0.9218, 0.9309, 0.8063], ["O", 0.059, 0.253, 0.5521], ["O", 0.1569, 0.7693, 0.6272], ["O", 0.8879, 0.3536, 0.4288], ["Ga", 0.4667, 0.7585, 0.3678], ["O", 0.4396, 0.7592, 0.6411], ["Ga", 0.4753, 0.4663, 0.7089], ["N", 0.7054, 0.1157, 0.8192], ["Ga", 0.0592, 0.4461, 0.5678], ["O", 0.421, 0.7212, 0.3047], ["N", 0.2069, 0.4899, 0.2581], ["O", 0.5527, 0.1404, 0.5703], ["O", 0.5964, 0.4162, 0.5947], ["O", 0.9796, 0.4071, 0.512], ["Si", 0.5001, 0.6925, 0.7781], ["Ga", 0.0605, 0.9408, 0.4016], ["Ga", 0.9739, 0.8079, 0.7991], ["N", 0.359, 0.4144, 0.5371], ["O", 0.2287, 0.4052, 0.7987], ["Ga", 0.8037, 0.1811, 0.4409], ["N", 0.4935, 0.2107, 0.7939], ["Ga", 0.3359, 0.0638, 0.3575], ["Si", 0.0716, 0.6171, 0.3736], ["O", 0.5932, 0.9291, 0.3642], ["Ga", 0.3908, 0.1054, 0.5698], ["Ga", 0.0872, 0.195, 0.4407], ["O", 0.1083, 0.5297, 0.3383], ["O", 0.5331, 0.2506, 0.2844], ["O", 0.5199, 0.8962, 0.5575], ["Ga", 0.9578, 0.5395, 0.7634], ["O", 0.3979, 0.8216, 0.4196], ["O", 0.3592, 0.3684, 0.4281], ["O", 0.104, 0.8847, 0.6881], ["O", 0.7977, 0.1078, 0.5528], ["Ga", 0.8145, 0.8064, 0.3504], ["O", 0.1377, 0.8757, 0.7872], ["Ga", 0.7688, 0.6568, 0.476], ["O", 0.0874, 0.0941, 0.2766], ["O", 0.4752, 0.662, 0.5585], ["Ga", 0.8552, 0.5053, 0.3019], ["O", 0.7317, 0.529, 0.2731], ["O", 0.9942, 0.2515, 0.3179], ["Ga", 0.7861, 0.8795, 0.7636], ["O", 0.7125, 0.3189, 0.5106], ["O", 0.9625, 0.0132, 0.5463], ["N", 0.3597, 0.4266, 0.6535], ["Si", 0.3577, 0.7429, 0.6901], ["Ga", 0.4355, 0.3952, 0.5963], ["Ga", 0.9216, 0.6348, 0.5611], ["O", 0.0647, 0.4746, 0.7668], ["N", 0.5588, 0.4415, 0.352], ["Ga", 0.2346, 0.2587, 0.689], ["Ga", 0.1427, 0.3975, 0.3236], ["O", 0.1801, 0.1646, 0.4899], ["Ga", 0.5233, 0.995, 0.4106], ["Ga", 0.8263, 0.2495, 0.7864], ["Ga", 0.7986, 0.4989, 0.8416], ["O", 0.8088, 0.778, 0.5309], ["O", 0.3139, 0.047, 0.7044], ["O", 0.4117, 0.7251, 0.742], ["O", 0.0355, 0.666, 0.2707], ["N", 0.3052, 0.4565, 0.3464], ["Ga", 0.8196, 0.4401, 0.4634], ["O", 0.9894, 0.2319, 0.7885], ["Ga", 0.6306, 0.0532, 0.5365], ["O", 0.1995, 0.1287, 0.8024], ["O", 0.0941, 0.0947, 0.7181], ["O", 0.4456, 0.2335, 0.4858], ["O", 0.7989, 0.4718, 0.9063], ["N", 0.7424, 0.9741, 0.7249], ["Si", 0.9584, 0.8879, 0.5216], ["Ga", 0.2447, 0.4851, 0.6433], ["O", 0.9815, 0.8395, 0.3478], ["Ga", 0.5792, 0.218, 0.4571], ["Ga", 0.6045, 0.3052, 0.3574], ["N", 0.6758, 0.8402, 0.6132], ["O", 0.2185, 0.7383, 0.523], ["O", 0.3974, 0.3834, 0.8461], ["H", 0.4575, 0.2386, 0.2652], ["H", 0.3176, 0.269, 0.2321], ["H", 0.1897, 0.4371, 0.2268], ["H", 0.6008, 0.2704, 0.2607], ["H", 0.7182, 0.4471, 0.9211], ["H", 0.2763, 0.542, 0.9096], ["H", 0.49, 0.9978, 0.9126], ["H", 0.381, 0.0297, 0.8949]]}, "definitions": "The barrier for holes is the channel's valence edge less the insulator's, and that for electrons is the insulator's conduction edge less the channel's. By our own rule, the glass's valence edge passes over one filled level for every 20 anions, which in oxides usually puts it 0.2 to 0.7 eV under the highest, and with nitrogen can put it further. Its conduction edge passes over up to as many empty levels that are spread over fewer than ten atoms.", "run_times": ["r²SCAN and HSE06 on the channel in our DFT code, 2 runs (3 to 12 atoms): 17 to 235 s each on 16 vCPUs (AMD EPYC, Intel Xeon).", "melt, quench and vibrations of the glass with PET-MAD, 6 runs (125 atoms): 1,916 to 2,799 s each on 4 vCPUs (AMD EPYC).", "r²SCAN relaxation of the glass in our DFT code, 6 runs (125 atoms): 270 to 774 s each on 16 vCPUs (AMD EPYC, Intel Xeon).", "levels of the glass in our DFT code, once with HSE06 and twice with dielectric-dependent PBE0, 6 runs (125 atoms): 382 to 780 s each on 16 vCPUs (AMD EPYC).", "melt and quench of the film with PET-MAD, 16 runs (183 atoms): 1,636 to 3,829 s each on 4 vCPUs (AMD EPYC, Intel Xeon).", "relaxation of the sheet on the film with PET-MAD and D3, 16 runs (219 atoms): 461 to 968 s each on 4 vCPUs (AMD EPYC, Intel Xeon).", "r²SCAN+rVV10 relaxation of the stack in our DFT code, 16 runs (219 atoms): 124 to 299 s each on 16 vCPUs (AMD EPYC, Intel Xeon)."]}